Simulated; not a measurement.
{"material": "amorphous SiO₂/largely crystalline HfO₂ with an oxide layer of 75% Sn and 25% Nb", "family": "dipole layers between amorphous silica and largely crystalline hafnia", "design": {"dopant": "Sn", "codopant": "Nb", "share": 25}, "added_cations_1e14_per_cm2": {"Nb": 1.81, "Sn": 5.44}, "method": "Learned potentials made this structure. NEP89 quenched the two films, and PET-MAD relaxed them, and then, with every mass set to 25 u, melted the middle of the stack at 5000 K, held it at 3200 K for 4.5 ps, cooled it to 1400 K in 9 ps and then to 100 K, and relaxed it. r²SCAN at 500 eV (PAW, Γ point, dipole correction) then relaxed it for up to 12 steps, towards 0.12 eV/Å. Atoms tagged 0 stayed where the potentials put them, and those tagged 2 moved as one body. The undoped stacks' and crystalline oxides' values were calculated beforehand in the DFT code, with the same PAW files. A threshold shift is the vacuum step of a blank, which is the same stack with a layer of HfO₂, less this stack's.", "check_against_measurements": "This method missed its check: for six elements, differences between mean shifts were 0.32 V off, where 0.25 was allowed and predicting no change gives 0.44. That supports a large change's direction, and not its size. The other quantities are unchecked. No measured shift was compared for Nb. No measured shift was compared for Sn.", "limits": "There is no silicon channel, gate metal or fixed charge, and the layer was put at the interface by hand. The potentials have no explicit long-range electrostatics. PET-MAD's energies favour large dipoles more than r²SCAN's do, so it probably exaggerates differences between layers. The slab's free faces can set its gap. The melt's height is fixed by an assumed volume for each oxide, which the added thickness mostly repeats.", "note": "This is one small glass. Its step scatters from glass to glass by 0.6 to 1.2 V, depending on the layer, so only the mean of many is a prediction. A state's shares are as the DFT code divides it among the atoms, and another division would give other shares.", "zero_of_the_shifts": "The blank only adds HfO₂ to HfO₂, which should shift nothing, yet its vacuum step lies 0.26 ± 0.05 V from that of the stack with no layer, for an unknown cause. So the zero of these shifts is unsure by about that much, and those from the blank were mostly more negative than the measured ones. This layer's mean shift is negative from the blank and positive from the stack with no layer, so the calculation doesn't show which way it moves a threshold.", "threshold_shift_of_all_cells_V": {"mean": -0.129, "standard_error": 0.076, "cells": 112, "mean_from_the_stack_with_no_layer": 0.129}, "left_out_of_the_mean_because": "the gap was under 0.2 eV", "r2SCAN": {"vacuum_step_hafnia_less_silica_eV": -1.895, "slab_gap_eV": 0.012, "highest_filled_state_shares": {"O": 0.96, "Si": 0.03, "Hf": 0.0, "Nb": 0.0, "Sn": 0.01}, "lowest_empty_state_shares": {"O": 0.79, "Si": 0.01, "Hf": 0.03, "Nb": 0.0, "Sn": 0.17}, "threshold_shift_V": 0.073, "largest_force_left_eV_per_angstrom": 0.106, "dopants": {"Nb": {"effective_coordination_number": 4.73, "oxygen_bond_angstrom": 1.928, "share_of_its_oxygens_on_Si": 0.0, "share_of_its_oxygens_on_Hf": 0.82}, "Sn": {"effective_coordination_number": 4.41, "oxygen_bond_angstrom": 2.016, "share_of_its_oxygens_on_Si": 0.35, "share_of_its_oxygens_on_Hf": 0.61}}, "Si_O_Si_bridges": 42, "oxygens_on_one_Si": 12, "O_O_bonds": 0}, "structure_from_the_learned_potentials": {"cell_angstrom": [10.5, 10.5, 29.0], "elements": "O O Si O O O O O O Si Si Si Si O O Si O Si O O O Si Si O O Si O O Si O O O O Si O Si Si O O Si O O O O O O O O Si O O O Si O O O O Si Si Si Si O Si Si O O O O O Si O O Hf O O Hf O Hf Hf O O O Hf Hf O O Hf O Hf O Hf O O O Hf O Hf O O O O O Hf O O O O O O O O O O O O O O O O Hf O O Hf Hf O O O Hf O O Hf Hf O O O Hf O O Hf Hf O Hf Hf Hf O Nb O O O O O O Sn O Sn Sn O Nb Sn O O O O O Sn Sn O O O", "tags": "1100100101001000111011101110101010011110011010010110010101100001001110102121212121212111222222121111122122221112111121111112112222112222122121221111111111111111111111111", "positions_angstrom": [[0.06, 4.994, 12.848], [4.552, 8.632, 9.704], [0.344, 5.976, 5.994], [9.718, 9.804, 5.182], [6.448, 2.457, 9.751], [4.152, 6.838, 7.681], [7.251, 0.693, 5.067], [9.973, 2.507, 12.231], [0.529, 8.757, 7.301], [6.6, 1.074, 10.543], [0.458, 9.596, 8.673], [3.5, 6.407, 6.254], [6.072, 8.505, 13.668], [6.832, 5.11, 6.544], [0.654, 3.058, 7.726], [5.507, 4.121, 6.412], [7.113, 10.422, 9.528], [9.382, 7.956, 10.752], [8.166, 5.472, 8.947], [6.113, 8.684, 7.686], [2.585, 1.48, 6.658], [5.396, 3.664, 9.542], [7.574, 5.43, 10.419], [4.323, 5.068, 5.797], [0.866, 10.089, 12.612], [1.977, 10.164, 11.433], [7.978, 3.21, 13.781], [5.189, 3.599, 7.92], [1.659, 1.805, 7.891], [5.562, 2.706, 5.54], [7.589, 8.876, 14.206], [8.28, 10.356, 7.27], [7.626, 1.506, 11.746], [6.818, 10.139, 7.953], [4.544, 0.043, 5.15], [2.766, 2.582, 10.729], [4.999, 0.214, 15.587], [5.876, 8.694, 12.067], [9.644, 8.848, 9.402], [5.759, 1.071, 5.704], [3.595, 9.379, 7.301], [5.093, 9.579, 14.443], [8.105, 4.208, 11.356], [9.48, 6.137, 6.924], [4.189, 3.34, 10.583], [8.721, 3.647, 7.274], [3.735, 7.748, 5.292], [1.531, 9.6, 9.964], [0.486, 8.895, 5.667], [2.438, 2.267, 9.217], [8.118, 6.882, 10.915], [1.92, 6.02, 6.472], [4.563, 8.34, 8.105], [6.067, 5.125, 15.772], [1.916, 9.595, 5.222], [5.999, 5.079, 10.135], [0.292, 7.362, 5.098], [4.734, 9.364, 11.143], [8.385, 2.875, 12.226], [8.717, 0.44, 5.798], [3.476, 9.358, 5.672], [0.119, 4.393, 5.515], [10.071, 3.192, 6.509], [0.665, 3.5, 12.746], [9.642, 1.796, 5.797], [0.574, 0.648, 8.297], [3.279, 9.272, 11.86], [5.19, 0.443, 11.055], [5.022, 1.698, 14.921], [8.234, 5.179, 7.411], [9.011, 8.978, 11.952], [5.866, 0.78, 7.3], [6.646, 5.839, 22.407], [1.035, 2.592, 19.166], [4.897, 6.952, 22.116], [8.186, 4.43, 19.755], [6.644, 4.466, 23.879], [4.922, 4.25, 19.817], [1.398, 3.175, 23.507], [6.572, 5.519, 20.397], [3.148, 4.466, 23.878], [5.13, 7.607, 18.468], [8.397, 8.426, 23.502], [9.793, 9.441, 13.632], [1.399, 9.681, 21.92], [1.841, 3.589, 11.622], [6.684, 1.499, 18.535], [10.139, 0.394, 20.244], [3.146, 5.839, 22.404], [3.146, 9.716, 23.879], [10.147, 0.592, 22.403], [10.147, 4.469, 23.879], [3.147, 2.025, 23.933], [6.647, 7.275, 23.932], [1.364, 9.437, 19.778], [1.398, 4.43, 21.923], [1.533, 4.033, 16.026], [4.92, 2.566, 17.874], [4.745, 5.211, 18.108], [3.141, 5.673, 20.222], [7.18, 2.623, 16.637], [8.395, 4.43, 21.924], [8.397, 3.175, 23.506], [10.122, 5.141, 20.148], [10.147, 2.027, 23.931], [3.146, 7.275, 23.929], [4.897, 1.704, 22.116], [10.147, 7.278, 23.93], [4.929, 0.302, 18.83], [6.888, 8.329, 20.03], [0.389, 7.724, 13.939], [8.395, 9.68, 21.919], [8.502, 10.49, 18.0], [10.192, 8.346, 19.701], [4.15, 7.007, 16.358], [1.367, 0.15, 18.076], [8.396, 6.955, 22.115], [3.302, 3.068, 19.89], [6.493, 3.04, 19.858], [5.063, 9.101, 19.831], [1.533, 7.652, 17.308], [6.967, 0.407, 20.254], [10.159, 1.464, 18.448], [6.646, 0.59, 22.406], [8.933, 0.49, 14.924], [2.849, 0.39, 20.304], [10.146, 9.718, 23.872], [1.398, 8.426, 23.503], [4.896, 9.677, 21.922], [1.398, 1.707, 22.116], [8.493, 9.385, 19.87], [3.19, 1.493, 18.597], [4.898, 4.428, 21.921], [6.648, 2.025, 23.932], [6.647, 9.716, 23.878], [4.897, 8.423, 23.505], [2.38, 2.334, 16.792], [8.396, 1.706, 22.115], [3.146, 0.59, 22.407], [1.516, 4.389, 19.774], [1.396, 6.955, 22.114], [3.244, 6.756, 18.186], [10.146, 5.841, 22.407], [4.898, 3.174, 23.505], [3.597, 4.235, 15.299], [0.437, 7.061, 15.94], [6.311, 0.088, 16.576], [5.647, 7.001, 14.005], [10.235, 5.431, 16.305], [3.159, 6.348, 12.764], [1.855, 5.991, 15.102], [3.037, 8.327, 19.582], [7.976, 9.545, 16.159], [7.295, 7.815, 16.837], [1.781, 0.528, 15.823], [5.256, 3.318, 16.042], [8.642, 2.6, 18.944], [6.238, 6.359, 17.251], [8.691, 2.419, 15.399], [1.968, 5.018, 17.893], [1.093, 3.099, 14.259], [10.261, 2.529, 16.578], [9.777, 8.675, 15.815], [2.551, 1.181, 11.5], [1.238, 6.52, 12.58], [3.955, 6.142, 14.598], [3.668, 0.04, 16.503], [7.592, 5.377, 18.07], [0.304, 7.19, 11.007]]}, "structure_after_r2SCAN": {"cell_angstrom": [10.5, 10.5, 29.0], "elements": "O O Si O O O O O O Si Si Si Si O O Si O Si O O O Si Si O O Si O O Si O O O O Si O Si Si O O Si O O O O O O O O Si O O O Si O O O O Si Si Si Si O Si Si O O O O O Si O O Hf O O Hf O Hf Hf O O O Hf Hf O O Hf O Hf O Hf O O O Hf O Hf O O O O O Hf O O O O O O O O O O O O O O O O Hf O O Hf Hf O O O Hf O O Hf Hf O O O Hf O O Hf Hf O Hf Hf Hf O Nb O O O O O O Sn O Sn Sn O Nb Sn O O O O O Sn Sn O O O", "tags": "1100100101001000111011101110101010011110011010010110010101100001001110102121212121212111222222121111122122221112111121111112112222112222122121221111111111111111111111111", "positions_angstrom": [[0.018, 4.905, 12.773], [4.488, 8.616, 9.687], [0.344, 5.976, 5.994], [9.718, 9.804, 5.182], [6.412, 2.44, 9.743], [4.152, 6.838, 7.681], [7.251, 0.693, 5.067], [9.917, 2.45, 12.036], [0.529, 8.757, 7.301], [6.551, 1.052, 10.531], [0.458, 9.596, 8.673], [3.5, 6.407, 6.254], [6.055, 8.326, 13.541], [6.832, 5.11, 6.544], [0.654, 3.058, 7.726], [5.507, 4.121, 6.412], [7.101, 10.412, 9.524], [9.366, 7.928, 10.687], [8.185, 5.436, 8.952], [6.113, 8.684, 7.686], [2.482, 1.477, 6.575], [5.384, 3.664, 9.538], [7.545, 5.425, 10.406], [4.323, 5.068, 5.797], [0.874, 10.057, 12.64], [1.975, 10.146, 11.443], [8.017, 3.164, 13.728], [5.189, 3.599, 7.92], [1.638, 1.795, 7.892], [5.562, 2.706, 5.54], [7.566, 8.685, 14.096], [8.28, 10.356, 7.27], [7.547, 1.476, 11.748], [6.818, 10.139, 7.953], [4.544, 0.043, 5.15], [2.77, 2.553, 10.682], [4.946, 0.017, 15.435], [5.873, 8.604, 11.957], [9.63, 8.848, 9.356], [5.759, 1.071, 5.704], [3.595, 9.379, 7.301], [5.056, 9.373, 14.313], [8.039, 4.198, 11.346], [9.48, 6.137, 6.924], [4.169, 3.349, 10.577], [8.721, 3.647, 7.274], [3.735, 7.748, 5.292], [1.505, 9.598, 9.974], [0.486, 8.895, 5.667], [2.533, 2.18, 9.151], [8.088, 6.884, 10.881], [1.92, 6.02, 6.472], [4.563, 8.34, 8.105], [5.989, 4.915, 15.579], [1.916, 9.595, 5.222], [5.974, 5.088, 10.107], [0.292, 7.362, 5.098], [4.708, 9.329, 11.12], [8.344, 2.839, 12.159], [8.717, 0.44, 5.798], [3.476, 9.358, 5.672], [0.119, 4.393, 5.515], [10.071, 3.192, 6.509], [0.602, 3.408, 12.607], [9.642, 1.796, 5.797], [0.574, 0.648, 8.297], [3.265, 9.246, 11.863], [5.146, 0.409, 11.032], [4.94, 1.502, 14.786], [8.234, 5.179, 7.411], [9.034, 8.972, 11.872], [5.866, 0.78, 7.3], [6.565, 5.586, 22.248], [1.019, 2.323, 19.02], [4.816, 6.7, 21.957], [8.119, 4.227, 19.589], [6.564, 4.213, 23.72], [4.861, 4.052, 19.668], [1.318, 2.922, 23.348], [6.491, 5.317, 20.227], [3.067, 4.214, 23.719], [5.042, 7.38, 18.322], [8.316, 8.173, 23.344], [9.777, 9.326, 13.582], [1.319, 9.428, 21.762], [1.77, 3.562, 11.478], [6.606, 1.295, 18.361], [10.062, 0.15, 20.07], [3.065, 5.586, 22.246], [3.066, 9.463, 23.72], [10.066, 0.34, 22.244], [10.066, 4.216, 23.721], [3.066, 1.772, 23.775], [6.566, 7.022, 23.773], [1.255, 9.196, 19.623], [1.318, 4.177, 21.764], [1.465, 3.862, 15.854], [4.828, 2.335, 17.717], [4.682, 4.968, 17.922], [3.071, 5.434, 20.05], [7.097, 2.432, 16.501], [8.314, 4.178, 21.765], [8.316, 2.922, 23.348], [10.057, 4.905, 19.979], [10.066, 1.774, 23.772], [3.065, 7.022, 23.771], [4.816, 1.451, 21.958], [10.066, 7.025, 23.772], [4.869, 0.091, 18.676], [6.728, 8.189, 19.87], [0.368, 7.599, 13.823], [8.314, 9.427, 21.76], [8.424, 10.3, 17.855], [10.089, 8.112, 19.533], [4.104, 6.79, 16.2], [1.284, -0.081, 17.877], [8.316, 6.702, 21.957], [3.251, 2.845, 19.782], [6.427, 2.832, 19.684], [4.862, 8.889, 19.674], [1.471, 7.419, 17.144], [6.924, 0.22, 20.096], [10.077, 1.261, 18.304], [6.566, 0.337, 22.248], [8.886, 0.336, 14.845], [2.801, 0.101, 20.123], [10.065, 9.466, 23.714], [1.317, 8.173, 23.344], [4.816, 9.424, 21.763], [1.318, 1.454, 21.957], [8.411, 9.17, 19.714], [3.107, 1.328, 18.485], [4.817, 4.175, 21.762], [6.567, 1.772, 23.774], [6.567, 9.464, 23.719], [4.817, 8.17, 23.346], [2.332, 2.115, 16.619], [8.316, 1.453, 21.956], [3.066, 0.337, 22.248], [1.445, 4.145, 19.628], [1.316, 6.702, 21.956], [3.163, 6.501, 18.018], [10.065, 5.588, 22.248], [4.817, 2.921, 23.346], [3.522, 4.036, 15.122], [0.368, 6.86, 15.779], [6.244, -0.105, 16.435], [5.615, 6.816, 13.837], [10.2, 5.199, 16.125], [3.131, 6.254, 12.621], [1.811, 5.804, 14.939], [2.906, 8.061, 19.414], [7.913, 9.344, 16.04], [7.208, 7.624, 16.691], [1.74, 0.328, 15.771], [5.161, 3.126, 15.902], [8.594, 2.417, 18.78], [6.157, 6.151, 17.069], [8.641, 2.27, 15.308], [1.919, 4.758, 17.738], [1.02, 2.912, 14.091], [10.239, 2.323, 16.45], [9.737, 8.514, 15.733], [2.526, 1.171, 11.478], [1.212, 6.402, 12.451], [3.927, 5.938, 14.433], [3.6, -0.231, 16.332], [7.507, 5.175, 17.903], [0.28, 7.13, 10.906]]}, "run_times": ["melt and quench of 2 cells with the learned potential PET-MAD, 64 runs (169 atoms): 3,264 to 5,570 s each on 4 vCPUs (AMD EPYC, Intel Xeon).", "r²SCAN relaxation, 126 runs (169 atoms): 157 to 1,310 s each on 16 vCPUs (AMD EPYC, Intel Xeon).", "HSE06 single point, 3 runs (169 atoms): 434 to 859 s each on 16 vCPUs (AMD EPYC, Intel Xeon)."]}